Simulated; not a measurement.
{"formula": "Pt2ZrGa", "space_group": "Fm-3m", "property": "optical response and colour of a metal", "method": {"name": "r²SCAN", "program": "dft", "known_error": "In our tests on 21 metals, its reflectance near 633 nm missed the measured one by 4 percentage points in the median, but by 19 to 28 in copper, TiN and AuAl₂, and in an earlier test by 38 in VN."}, "notes": ["The spectrum is that of independent particles, without local fields or spin–orbit coupling. The free electrons' damping isn't calculated, but taken as 0.1 eV. The transitions between bands are smeared by 0.1 eV, and their lifetimes, which would smooth peaks and dips, are left out.", "A reflectance is a flat surface's at normal incidence, and the colour is that of its mirror reflection in daylight. They and ε are means over polarisations. The film is free-standing and has that mean ε, and the sunlight is AM1.5G. The sphere is far smaller than the wavelength, and a value for a range is a mean over photon energy. The dip is the lowest clear local minimum from 390 to 750 nm, and its place is only rough.", "The lowest plasmon is taken as the first energy at which ε₁ rises through zero with an ε₂ under 2, or under 5 if that zero is sharp. The strongest peak of energy loss can lie far higher. Over 8 eV ε₁ often grazes zero, so the plasmon can be many eV wide, and another zero could have counted. Its energy hasn't been tested against measurement."], "values": {"unscreened_plasma_energy_of_free_electrons_eV": 5.89, "lowest_plasmon_eV": 14.43, "interband_onset_eV": null, "reflectance_percent": {"450 nm": 35, "550 nm": 39, "633 nm": 42, "650 nm": 44}, "permittivity_at_633_nm": {"ε1": -0.78, "ε2": 9.0}, "dip_in_reflectance": {"wavelength_nm": 420, "reflectance_percent": 33}, "interband_ε2": {"0.5 eV": 86, "0.75 eV": 58, "1 eV": 28, "1.25 eV": 16, "1.5 eV": 9.0, "2 eV": 8.9, "3 eV": 8.4, "5 eV": 15}, "plasmonic_quality_−ε1/ε2_at_633_nm": 0.09, "colour_CIELAB": {"L*": 69, "a*": 1, "b*": 5, "C*": 6}, "sunlight_absorbed_by_an_opaque_piece_percent": 39, "daylight_through_a_10_nm_film_percent": 41, "absorption_of_a_small_sphere_in_water_um2_per_um3": {"400 to 700 nm": 20, "700 to 1350 nm": 6.4}, "mean_interband_ε2_from_800_to_2500_nm": 36}, "structure": {"cell": {"a": 6.458}, "sites": [["Pt", "8c", 0.25, 0.25, 0.25], ["Zr", "4a", 0, 0, 0], ["Ga", "4b", 0.5, 0.5, 0.5]], "relaxed_in": "r²SCAN", "starting_structure": "a guess, made by putting other elements into a known structure and scaling its cell"}, "ground_state": {"method": "r²SCAN", "program": "dft", "energy_above_hull_meV_per_atom": 194, "magnetic_order": "none"}, "notes_on_the_results": {"notes": ["The mean ε₁ first rises through zero at 2.02 eV, but with an ε₂ of 9.5 that is too damped to count as a plasmon. The lowest zero that is sharp, or has little loss, is the plasmon at 14.43 eV.", "Up to 8 eV, the mean ε₂ of the transitions between bands has local peaks of 16 at 3.8 eV and 15 at 5.0 eV. It is already over 1 at 0.3 eV, the lowest energy that is looked at, so no onset is given. A clear window, in which it stays under 1 just above the plasmon, is looked for only where the plasmon lies under 5 eV.", "Between 0.5 and 5 eV, a small sphere of it in water absorbs with its most prominent peak at 1.81 eV, where its cross-section for each volume is 24 μm² per μm³ and ε is −3.8 + 8.0i. By 5 eV that cross-section has risen further, to 32. The sphere's plasmon needs ε₁ near −3.5 and a small ε₂.", "The remaining notes are on the crystal's structure and ground state.", "The crystal lies 194 meV per atom above another structure of this formula, one from our own calculations in space group P6_3/mmc."]}, "run_times": {"this_property": ["r²SCAN single point with independent-particle optics (4 atoms, 1,024 k-points, 68 bands, k·p interpolation between the k-points): 21 s on 4 vCPUs (Intel Xeon)."]}}